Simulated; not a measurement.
{"formula": "Ti3Mn2Ga", "space_group": "P4/mmm", "property": "magnetic ground state among collinear orders", "method": {"name": "r²SCAN", "program": "dft", "known_error": "On metals of V to Ni other than oxides and halides in our tests, it told rightly whether a magnet has a net moment or is an antiferromagnet in 82 of 96, made strong magnets' net moments 14% too large on average, and gave moments to 13 of 22 that have no magnetic order. Its competing phases and elements may have used any of our builds. Put on one zero, their energies agreed within 0.13 meV per atom in nine of ten, but about one magnetic run in fifty ended in another state."}, "structure": {"cell": {"a": 3.042, "c": 9.015}, "sites": [["Ti", "1a", 0, 0, 0], ["Ti", "2g", 0, 0, 0.3131], ["Mn", "2h", 0.5, 0.5, 0.1698], ["Ga", "1d", 0.5, 0.5, 0.5]], "relaxed_in": "r²SCAN", "starting_structure": "a calculated one from the Open Quantum Materials Database"}, "values": {"magnetic_order": "none", "kind_of_order_is_decided_in_this_method": true, "net_moment_μB_per_formula_unit": 0.0}, "ground_state": {"method": "r²SCAN", "program": "dft", "energy_above_hull_meV_per_atom": 17}, "notes_on_the_results": {"notes": ["No lower state came from starting with parallel or opposed spins. The first, coarse run had moments, which died in the relaxation."]}}